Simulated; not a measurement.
{"formula": "PbTe", "space_group": "Fm-3m", "property": "surface energy and band edges", "of": {"face": "(1 0 0)", "termination": "PbTe, with PbTe at 3.25 Å beneath it as cut"}, "method": {"name": "r²SCAN+rVV10 on a slab, with HSE06 for the band edges that are marked so", "program": "dft", "known_error": "In our tests on ten faces, ionisation energies were on average 0.4 eV off in HSE06 and 0.8 in r²SCAN, and up to 1.1 and 1.7 too low (MgO), and seven faces' affinities 0.3 and 0.4 eV off on average, and up to 0.9 and 1.2; the surface energy is untested."}, "notes": ["The cut breaks 9.5 Pb–Te (3.25 Å) bonds per nm², for the two new faces together.", "The slab is bare and stoichiometric. A learned potential (PET-OMat) chose its cut and starting positions, from which r²SCAN+rVV10 relaxed it, with its middle held. A reconstruction may have been missed.", "The remaining notes are on the crystal's structure and ground state.", "The ground state's two gaps alone don't show whether spin–orbit coupling has inverted the bands.", "Without spin–orbit coupling, the gap in r²SCAN+rVV10 of a compound of Pb, Bi or Po can be far wider than the real one, as it is in PbTe and Bi₂Te₃.", "With spin–orbit coupling a gap in r²SCAN+rVV10 is usually too narrow, unless the bands are inverted, so it needn't be nearer the real one than the gap without."], "caution": "Some of these results are doubtful; see the notes after them.", "structure": {"cell": {"a": 6.49}, "sites": [["Pb", "4a", 0, 0, 0], ["Te", "4b", 0.5, 0.5, 0.5]], "relaxed_in": "r²SCAN+rVV10", "starting_structure": "a calculated one from the Materials Project", "slab": {"atoms": 14, "thickness_A": 22.7, "surface_cell": {"a": 4.59, "b": 4.59, "gamma": 90.0}}}, "values": {"surface_energy_J_per_m2": 0.35, "ionisation_energy_eV": 4.83, "electron_affinity_eV": 3.81, "ionisation_energy_hse06_eV": 4.9, "electron_affinity_hse06_eV": 3.75, "gap_at_face_eV": 1.02, "tensile_surface_stress_averaged_over_directions_N_per_m": 0.1, "outer_atoms_move_out_from_slab_middle_A": {"Pb": -0.2, "Te": -0.01}}, "measured": ["The measured electron affinity is 4.6 ± 0.3 eV, by photoemission (Spicer and Lapeyre, Physical Review, 1965).", "A measured value depends on the face, and on how clean and flat the surface was.", "Measured on PbTe (Fm-3m): electron affinity 4.6 eV.", "Measured on PbTe (Fm-3m): electron affinity 4.7 eV.", "Measured on PbTe (cubic, Fm-3m): electron affinity 4.6 eV (298 K).", "Measured on PbTe (Fm-3m): ionisation energy 5 eV (photoemission threshold).", "Measured on PbTe (Fm-3m): ionisation energy 5 eV (sum of gap and electron affinity)."], "ground_state": {"method": "r²SCAN+rVV10", "program": "dft", "energy_above_hull_meV_per_atom": 0, "magnetic_order": "none"}, "notes_on_the_results": {"notes": ["The values leave out spin–orbit coupling, which takes the crystal's gap from 1.02 to 0.09 eV, and can move both band edges. If it inverts the bands, the real face may have states that cross the gap.", "The remaining notes are on the crystal's structure and ground state.", "The crystal's relaxation began in space group Pnma with 8 atoms in the primitive cell, and ended within 0.03 Å of the higher symmetry of space group Fm-3m."]}, "run_times": {"this_property": ["The learned potential PET-OMat, first guess at the structure, which DFT may not use (2 atoms): 10 s on 4 vCPUs (Intel Xeon).", "The learned potential PET-OMat, screening and relaxations of candidate slabs, 3 runs (at most 128 atoms): from 21 s (1 face) to 39 s (8 faces) on 16 vCPUs, summing to 88 s.", "r²SCAN+rVV10 relaxation in a fixed cell, 2 runs (16 k-points, cell with vacuum): 51 s (10 atoms, 4 steps) and 84 s (14 atoms, 3 steps) on 4 vCPUs (AMD EPYC).", "r²SCAN+rVV10 relaxation in a fixed cell, 8 runs (cell with vacuum): from 52 s (16 atoms, 12 k-points, 4 steps) to 7.6 min (60 atoms, 6 k-points, 4 steps) on 16 vCPUs (AMD EPYC), summing to 24 min.", "r²SCAN+rVV10 single point, 12 runs: from 4 s (2 atoms, 200 k-points) to 90 s (22 atoms, 4 k-points, cell with vacuum) on 4 vCPUs, summing to 6.2 min.", "r²SCAN+rVV10 single point, 7 runs (cell with vacuum): from 28 s (24 atoms, 15 k-points) to 3.8 min (60 atoms, 8 k-points) on 16 vCPUs (AMD EPYC), summing to 9.3 min.", "r²SCAN+rVV10 single point with band energies, 5 runs (cell with vacuum): from 17 s (14 atoms, 25 k-points, bands at 17 k-points) to 6.8 min (60 atoms, 8 k-points, bands at 14 k-points) on 16 vCPUs (AMD EPYC), summing to 10 min.", "r²SCAN+rVV10 single point with band energies, 2 runs (2 atoms, bands at 1 k-point): 4 s (6×6×6 k-mesh) and 4 s (5×5×5 k-mesh) on 4 vCPUs (Intel Xeon).", "HSE06 single point with band energies (2 atoms, 6×6×6 k-mesh, bands at 1 k-point): 6 s on 16 vCPUs (AMD EPYC).", "HSE06 single point, 4 runs (cell with vacuum): from 32 s (10 atoms, 9 k-points) to 5.9 min (22 atoms, 4 k-points) on 16 vCPUs (AMD EPYC), summing to 13 min.", "HSE06 single point (44 atoms, 2 k-points, cell with vacuum): 11 min on 32 vCPUs (AMD EPYC).", "Together these used 22 vCPU-hours.", "These runs were for 5 cuts of its faces together."]}}